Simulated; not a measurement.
{"formula": "Sr3Ge2B6O16", "space_group": "P-1", "property": "point defect", "of": {"defect": "Li on Sr's site", "site": ["Sr", "1a", 0, 0, 0]}, "method": {"name": "r²SCAN supercell at one k-point, searched from several starting structures in PBEsol, corrected for its size, and set against HSE06's band edges", "program": "VASP 6.6.1, with our DFT code for the band edges and the permittivity, and pydefect 0.10.1 for the correction", "known_error": "Twenty-four acceptors' levels were 0.26 eV from measured ones on average, and mostly too deep, and localised holes were up to 0.8 eV too deep; formation energies were 0.5 eV off for Schottky and Frenkel pairs, nearly all in halides, and a like calculation of neutral oxygen vacancies was 0.8 eV off."}, "notes": ["The remaining notes are on the crystal's structure and ground state.", "The gap in r²SCAN is typically 20 to 30% too narrow, by our tests."], "caution": "Some of these results are doubtful; see the notes after them.", "structure": {"cell": {"a": 5.005, "b": 7.343, "c": 8.483, "alpha": 76.49, "beta": 77.2, "gamma": 89.74}, "sites": [["Sr", "1a", 0, 0, 0], ["Sr", "2i", 0.0967, 0.593, 0.7575], ["Ge", "2i", 0.2991, 0.1856, 0.553], ["B", "2i", 0.2707, 0.7422, 0.3042], ["B", "2i", 0.46, 0.3117, 0.9606], ["B", "2i", 0.4611, 0.0903, 0.2409], ["O", "2i", 0.0293, 0.3074, 0.6406], ["O", "2i", 0.1869, 0.3216, 0.9883], ["O", "2i", 0.266, 0.1827, 0.3535], ["O", "2i", 0.2935, 0.9639, 0.6885], ["O", "2i", 0.3312, 0.9347, 0.2043], ["O", "2i", 0.3748, 0.6112, 0.1974], ["O", "2i", 0.3871, 0.704, 0.454], ["O", "2i", 0.409, 0.7719, 0.9147]], "relaxed_in": "r²SCAN", "starting_structure": "a measured one from the Crystallography Open Database"}, "values": {"host_band_gap_eV": 6.61, "stable_charges": [0, -1], "further_charges_may_be_stable": true, "transition_levels": [{"charges": "0/-1", "above_valence_band_eV": 1.94, "below_conduction_band_eV": 4.67, "kind": "hole localised at the defect"}], "formation_energy_with_fermi_level_at_valence_band_top_eV": {"+1": 2.63, "0": 1.98, "-1": 3.92}, "formation_energy_with_fermi_level_in_mid_gap_eV": 0.62, "growth_for_these_energies": {"favours_the_defect": "most", "chemical_potentials_from_elements_at_0_K_eV": {"Li": -3.07, "Sr": -6.11}, "in_equilibrium_with": ["O₂ gas at 1000 K and 1 bar", "solid SrB₄O₇ from the Materials Project", "solid LiGeBO₄ from the Materials Project"]}, "unpaired_electrons": {"0": 1, "-1": 0}, "capture_of_a_carrier": {"charge_before": 0, "captures": "electron", "zero_phonon_line_eV": 4.67, "relaxation_energy_eV": 1.54, "mean_phonon_energy_meV": 88, "huang_rhys_factor": null, "classical_barrier_to_nonradiative_capture_eV": 1.59, "emission_peak_if_radiative_eV": 3.13, "emission_width_at_300_K_eV": 0.9}}, "ground_state": {"method": "r²SCAN", "program": "our DFT code", "energy_above_hull_meV_per_atom": 0, "magnetic_order": "none"}, "notes_on_the_results": {"notes": ["Charges from +3 to −1 were calculated, in a supercell of 108 atoms whose images lie 10.2 Å apart. There, at one mean-value k-point, away from Γ, VASP relaxed 19 defect structures with PBEsol, and then, with r²SCAN, the best at each charge that the defect held. A relaxation stops, often at its first step in the second functional, once it is predicted to gain under 4 meV more in the first or 8 meV in the second, and that gain is counted. One that runs out of steps may have up to 50 meV left. The size correction (after Kumagai and Oba) uses a static permittivity of 7.4 to 9.2 by axis. Of two sites it is on the one that is lowest at a charge of −1, by 0.21 eV in PBEsol. Its other charges were started only there, and on another site its levels may differ.", "Aligned by the mean electrostatic potential, HSE06's valence-band top lies 0.87 eV below r²SCAN's, and its conduction-band bottom 0.36 eV above r²SCAN's, whose gap is 5.38 eV with the supercell's settings. Unless it is said below, a deep level stays put while those edges move, so its depth changes by that edge's shift.", "At the level (0/−1) the hole is localised on a single O (one with 1 B, 1 Li and 2 Sr neighbours). Its energy is taken from the orbital that it empties, in the distorted cell with that orbital filled, since r²SCAN would spread it out, and moves with the valence-band top from r²SCAN to HSE06. It isn't known whether the defect can turn positive, since no starting structure put a second hole into the first one's distortion.", "At a charge of −1, it has 4 O at 1.96 to 2.84 Å, where Sr had 8 O at 2.52 to 2.80 Å (of which 4 O are now 3.23 to 3.60 Å away), and lies 0.9 Å off the site. At a charge of 0 the defect has the localised hole. 75% of its orbital is on one O, with 16% on another O nearby. The first O's bond to B, of 1.34 Å, lengthens by 0.02 Å, its bond to Li, of 1.96 Å, lengthens by 0.72 Å, and its 2 bonds to Sr, of 2.52 to 2.58 Å, lengthen by between 0.25 and 0.41 Å.", "At a charge of +1 it or the atoms near it can rearrange, but the best such structure that was found misses being stable by 0.65 eV where it comes nearest: it has 4 O at 1.92 to 2.54 Å, where Sr had 8 O at 2.52 to 2.80 Å (of which 4 O are now 2.84 to 3.58 Å away), and lies 0.9 Å off the site, and one B atom has moved 0.9 Å off its site, and two O have formed a bond of 1.55 Å.", "At a charge of 0 the defect can capture an electron from the conduction-band bottom, which frees 4.67 eV. The atoms then move, by 5.0 amu^½ Å in mass-weighted distance, and give 1.54 eV to phonons, so the emission peaks at 3.13 eV. Of that relaxation, 0.40 eV is the correction for the cell's size, mostly for the ions' polarisation beyond it. The motion and its forces are only those within the cell. By the forces that set off that motion, the phonons' mean energy is 88 meV, and so the Huang–Rhys factor is 18. That makes the band 0.87 eV wide at half its height in the cold, and 0.90 eV at 300 K. The two states' parabolas cross 1.6 eV up, which is the classical barrier to capture without light. Any error in HSE06's gap passes into these energies. Stiff modes rule the phonons' mean energy, and far softer ones the atoms' motion, so that Huang–Rhys factor can't be trusted. The electron is taken from its band's edge, though by this method it first traps itself in this crystal, by 1.33 eV, which would lower the zero-phonon line by as much. In our tests in GaN, this method's emission peaks were 0.15 to 0.9 eV too low.", "By this method a hole also traps itself in the perfect crystal, by 1.06 eV, so no more than the rest of its depth binds it to the defect.", "O₂ is taken as no richer than at 1000 K and 1 bar, and all else is at 0 K. With the Fermi level less than 2.68 eV below the conduction-band bottom its energy is below zero, so it would form until it had pushed the Fermi level back.", "Only the nearest neighbours are listed, so longer bonds may be left out. HSE06 often makes so wide a gap too narrow, by a few tenths of an eV or, in the widest, by over 2 eV, so levels may lie further from one edge or both than is given, and one just inside the true gap may be missed. The edges' error also passes into the formation energies of charged states, and of those with a shallow or localised carrier."]}, "run_times": {"this_property": ["Our DFT code, r²SCAN single point (27 atoms, 36 k-points): 20 s on 4 vCPUs (Intel Xeon).", "Our DFT code, HSE06 single point with band energies (27 atoms, 24 k-points, bands at 1 k-point): 2.9 min on 16 vCPUs (Intel Xeon).", "Our DFT code, r²SCAN single point with band energies (27 atoms, 72 k-points, bands at 4 k-points): 16 s on 16 vCPUs (Intel Xeon).", "Our DFT code, r²SCAN DFPT Γ-point phonons, permittivity and Born charges with their ground state (27 atoms, 36 k-points, further k-points of its own for the field's response): 73 s on 16 vCPUs (AMD EPYC).", "pydefect, finite-size charge corrections, 35 runs: 2 to 5 s each on 4 vCPUs, summing to 84 s.", "Its runs, timed or not, include those on the perfect crystal, and any on an element, but not those behind its hull of competing phases."]}}